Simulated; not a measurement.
{"formula": "Ca2CrN3", "space_group": "P-1", "property": "Seebeck coefficient against doping and temperature", "of": {"carriers": "holes"}, "method": {"name": "Boltzmann equation at a constant relaxation time, on HSE06's bands with spin–orbit coupling, as our own script fitted them to its levels and r²SCAN's", "program": "The DFT code and BoltzTraP2 26.3.1"}, "notes": ["BoltzTraP2 interpolated the bands from 407 k-points that symmetry leaves distinct, and misses further points near the edges by about 1 meV.", "Each mass is that of one parabolic band with as many holes and the same conductivity or Seebeck coefficient.", "The values without an axis are for grains of all orientations side by side. In so low a symmetry the axes are the conductivity's principal ones, which are found anew at each doping and temperature.", "While one sign of carrier conducts, the coefficient depends on how the relaxation time changes with energy, and not on its length. The second set of values has scattering in proportion to the density of states, which in doped crystals missed measurements by more, nearly always falling short, and sometimes had the wrong sign.", "The highest power factor is sought among the dopings of 10¹⁷ to 10²¹ per cm³ that give the coefficient the carriers' own sign, and leave the Fermi level within 0.5 eV of the gap.", "Doping only moves the Fermi level in the static crystal's bands, which is crude at 10²¹ per cm³. Phonon drag and polarons are left out, and whether the crystal can be so doped or so heated isn't calculated."], "caution": "Some of these results are doubtful; see the notes after them.", "values": {"net_doping_per_cm3": [1e+18, 1e+19, 1e+20, 1e+21], "seebeck_coefficient_microvolt_per_K": {"300 K": [678, 481, 288, 120], "600 K": [757, 559, 361, 166], "900 K": [782, 583, 385, 184]}, "seebeck_coefficient_with_scattering_by_density_of_states_microvolt_per_K": {"300 K": [580, 383, 196, 68], "600 K": [696, 498, 303, 124], "900 K": [745, 546, 349, 156]}, "seebeck_coefficient_by_axis_microvolt_per_K": {"best conducting": {"300 K": [688, 491, 297, 122], "600 K": [758, 560, 361, 164], "900 K": [780, 582, 383, 182]}, "second": {"300 K": [677, 479, 287, 120], "600 K": [760, 562, 364, 171], "900 K": [787, 588, 390, 190]}, "third": {"300 K": [658, 460, 269, 112], "600 K": [751, 553, 355, 164], "900 K": [779, 581, 382, 183]}}, "conductivity_over_relaxation_time_1e18_per_ohm_m_s": {"300 K": [0.013, 0.13, 1.2, 10], "600 K": [0.0087, 0.087, 0.86, 7.6], "900 K": [0.0065, 0.065, 0.64, 5.8]}, "conductivity_over_relaxation_time_by_axis_1e18_per_ohm_m_s": {"best conducting": {"300 K": [0.019, 0.19, 1.9, 16], "600 K": [0.014, 0.14, 1.4, 12], "900 K": [0.01, 0.1, 1.0, 9.1]}, "second": {"300 K": [0.01, 0.1, 0.98, 8.0], "600 K": [0.007, 0.07, 0.69, 6.1], "900 K": [0.0053, 0.053, 0.53, 4.8]}, "third": {"300 K": [0.0086, 0.085, 0.81, 5.7], "600 K": [0.0053, 0.053, 0.52, 4.4], "900 K": [0.0039, 0.039, 0.38, 3.4]}}, "fermi_level_below_the_valence_band_top_eV": {"300 K": [-0.13, -0.07, -0.01, 0.07], "600 K": [-0.34, -0.22, -0.1, 0.03], "900 K": [-0.57, -0.39, -0.21, -0.01]}, "conductivity_mass_in_electron_masses": {"300 K": [2.2, 2.2, 2.3, 2.8], "600 K": [3.2, 3.2, 3.3, 3.7], "900 K": [4.3, 4.3, 4.4, 4.9]}, "seebeck_mass_in_electron_masses": {"300 K": [4.2, 4.2, 4.3, 4.5], "600 K": [3.9, 3.8, 3.8, 3.5], "900 K": [3.1, 3.1, 3.1, 2.8]}, "highest_power_factor_over_relaxation_time_1e10_W_per_m_K2_s": {"300 K": 15, "600 K": 21, "900 K": 20}, "doping_at_that_power_factor_per_cm3": {"300 K": 6e+20, "600 K": 8e+20, "900 K": 9e+20}, "seebeck_coefficient_at_that_power_factor_microvolt_per_K": {"300 K": 159, "600 K": 188, "900 K": 198}, "gap_of_these_bands_eV": 2.04}, "structure": {"cell": {"a": 5.528, "b": 5.698, "c": 6.299, "alpha": 72.66, "beta": 67.87, "gamma": 63.8}, "sites": [["Ca", "2i", 0.0882, 0.186, 0.1749], ["Ca", "2i", 0.3435, 0.5523, 0.3011], ["Cr", "2i", 0.3546, 0.0592, 0.6885], ["N", "2i", 0.1083, 0.3659, 0.7455], ["N", "2i", 0.3094, 0.9001, 0.4921], ["N", "2i", 0.406, 0.8289, 0.9248]], "relaxed_in": "r²SCAN", "starting_structure": "a measured one from the Crystallography Open Database"}, "ground_state": {"method": "r²SCAN", "program": "dft", "energy_above_hull_meV_per_atom": 0, "magnetic_order": "none"}, "notes_on_the_results": {"notes": ["The bands are r²SCAN's, corrected by a fit to HSE06's own levels at 48 k-points. Near the edges the fit misses a point that is left out of it by about 5 meV, on average.", "The bands have a gap of 2.04 eV, against a gap of 1.02 eV in r²SCAN with spin–orbit coupling.", "Within 0.3 eV of their top, the valence bands have maxima at a point near k = (0.14, 0.4, −0.11) (2 valleys) and at the zone-boundary point k = (0.5, 0, 0.5) (one valley, 0.03 eV lower). Here k is in the reciprocal axes of the conventional cell. Valleys with a barrier of under 15 meV between them count as one.", "The remaining notes are on the crystal's structure and ground state.", "At its size, the gap in r²SCAN is typically 20 to 40% too narrow, by our tests, and can be under half the real one."], "on_the_method": {"known_error": "In our only tests with gaps over 1 eV in r²SCAN, on three oxides and TiCoSb, whose gaps reach 2.2 eV, it fell short of all 14 measured coefficients, typically by a third."}}, "run_times": {"this_property": ["r²SCAN+SOC single point with band energies, 7 runs (12 atoms, 60 k-points): from 13 s (bands at 14 k-points) to 28 s (bands at 103 k-points) on 16 vCPUs (AMD EPYC), summing to 2.7 min.", "Gaussian-process model of a hybrid's correction to the bands, 3 runs: 1 to 2 s each on 4 vCPUs (Intel Xeon), summing to 4 s.", "HSE06+SOC single point with band energies, 2 runs (12 atoms, 3×3×3 k-mesh, light settings): 91 s (bands at 15 k-points) and 1.8 min (bands at 19 k-points) on 16 vCPUs (AMD EPYC).", "BoltzTraP2, band interpolation and Boltzmann transport (12 atoms, 6 bands, 407 irreducible k-points): 5 s on 4 vCPUs (Intel Xeon).", "BoltzTraP2, band interpolation and search for valleys (12 atoms, 6 bands, 407 irreducible k-points): 2 s on 4 vCPUs (Intel Xeon).", "Together these used 96 vCPU-minutes."]}}